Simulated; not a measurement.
{"formula": "Mn9Al2Si8O24(OH)8", "space_group": "P-1", "property": "effective masses", "method": {"name": "r²SCAN+U without spin–orbit coupling or phonons, as the bare bands' conductivity masses, averaged over each edge's carriers at 300 K", "program": "The DFT code and BoltzTraP2 26.3.1"}, "notes": ["A carrier's mass is the harmonic mean over directions.", "The distance to the next band is the least at one k-point, among the states within 0.1 eV of the edge.", "A density-of-states mass is that of one band with both spins which would hold as many carriers.", "The moments are held in their order, which a real crystal may have lost at 300 K. Another order, even of nearly the same energy, can halve or double a heavy mass.", "Values are capped at 50 mₑ. A heavier mass is only rough, and the interpolation's noise can make it far too light.", "These masses can depend strongly on the U, and with the same U two codes differed by a quarter in one of our tests. Real carriers in such a crystal may hop as small polarons, which are left out.", "Coordinates of k are in the reciprocal axes of the conventional cell.", "The remaining notes are on the crystal's structure and ground state.", "In our tests on oxides of divalent Mn or Ni, the gap in r²SCAN with a U was mostly too narrow, by up to 1.8 eV.", "r²SCAN+U can choose the wrong magnetic order, or give one to a crystal that really has none."], "caution": "Some of these results are doubtful; see the notes after them.", "structure": {"cell": {"a": 7.641, "b": 8.347, "c": 10.38, "alpha": 104.15, "beta": 104.57, "gamma": 93.93}, "sites": [["Mn", "1a", 0, 0, 0], ["Mn", "2i", 0.1203, 0.1635, 0.5568], ["Mn", "2i", 0.1394, 0.3904, 0.0718], ["Mn", "2i", 0.4195, 0.1645, 0.2015], ["Mn", "2i", 0.446, 0.4289, 0.7262], ["Al", "2i", 0.267, 0.7794, 0.1316], ["H", "2i", 0.0221, 0.3254, 0.8074], ["H", "2i", 0.1362, 0.9891, 0.2705], ["H", "2i", 0.3891, 0.5739, 0.9895], ["H", "2i", 0.5007, 0.0159, 0.6264], ["Si", "2i", 0.1797, 0.7429, 0.7991], ["Si", "2i", 0.2062, 0.4321, 0.398], ["Si", "2i", 0.3024, 0.8098, 0.4523], ["Si", "2i", 0.3137, 0.1141, 0.8575], ["O", "2i", 0.011, 0.6284, 0.6754], ["O", "2i", 0.0543, 0.6381, 0.1323], ["O", "2i", 0.1214, 0.7674, 0.9436], ["O", "2i", 0.1396, 0.9252, 0.4421], ["O", "2i", 0.1766, 0.9829, 0.1883], ["O", "2i", 0.1995, 0.9267, 0.7695], ["O", "2i", 0.2275, 0.6322, 0.4673], ["O", "2i", 0.2472, 0.1652, 0.9983], ["O", "2i", 0.2552, 0.2422, 0.7638], ["O", "2i", 0.2734, 0.3442, 0.5199], ["O", "2i", 0.3133, 0.3958, 0.2791], ["O", "2i", 0.3555, 0.5761, 0.0738], ["O", "2i", 0.3651, 0.6622, 0.8054], ["O", "2i", 0.3851, 0.7872, 0.3204], ["O", "2i", 0.4661, 0.8932, 0.5967], ["O", "2i", 0.471, 0.9053, 0.1162]], "relaxed_in": "r²SCAN+U (U = 1.7 eV on Mn)", "starting_structure": "a measured one from the Crystallography Open Database"}, "values": {"electron_mass_mₑ": 0.48, "electron_masses_by_direction_mₑ": {"at 18° from b": 0.47, "at 20° from the normal to the bc plane": 0.48, "at 18° from c": 0.5}, "electron_density_of_states_mass_mₑ": 0.36, "effective_density_of_conduction_states_at_300_K_per_cm3": 5.4e+18, "conduction_bottom_at": "Γ", "distance_to_the_next_conduction_band_of_its_spin_eV": 1.17, "distance_to_the_conduction_bottom_of_the_other_spin_eV": 0.03, "hole_mass_mₑ": 37, "hole_masses_by_direction_mₑ": {"at 3° from b": 17, "at 6° from a": "over 50", "at 6° from the normal to the ab plane": "over 50"}, "hole_density_of_states_mass_mₑ": 8.5, "effective_density_of_valence_states_at_300_K_per_cm3": 6.2e+20, "valence_top_at": "zone-boundary point k = (0.5, −0.5, 0)", "distance_to_the_next_valence_band_of_its_spin_eV": 0.13, "distance_to_the_valence_top_of_the_other_spin_eV": 0.13}, "ground_state": {"method": "r²SCAN+U", "program": "dft", "energy_above_hull_meV_per_atom": 0, "magnetic_order": "ferrimagnetic", "kind_of_order_is_decided_in_this_method": false}, "notes_on_the_results": {"notes": ["Holes, whose edge lies at the zone-boundary point k = (0.5, −0.5, 0): 16.6 mₑ at 3° from b, 55 at 6° from a and 260 at 6° from the normal to the ab plane, with a harmonic mean of 36.5. Their density-of-states mass, that of one band with both spins which would hold as many carriers as all their valleys do, is 8.51 mₑ. At the edge's own wavevector, the next band of its spin lies 0.23 eV lower. Among the states within 0.1 eV of the edge, that vertical distance falls to about 0.13 eV. The other spin's edge lies about 0.13 eV lower.", "The remaining notes are on the crystal's structure and ground state.", "The magnetic order is undecided, since the lowest states are too close to rank with confidence."], "on_the_method": {"known_error": "We have no test on magnets or on bands as narrow as its holes', whose masses depend strongly on the functional and the U, and whose real carriers often hop as small polarons."}}, "run_times": {"this_property": ["r²SCAN+U single point with band energies, 7 runs (59 atoms, 96 k-points, spin-polarised): from 2.8 min (bands at 50 k-points) to 6.9 min (bands at 160 k-points) on 16 vCPUs (AMD EPYC), summing to 40 min.", "BoltzTraP2, band interpolation and Boltzmann transport (59 atoms, 13 bands, 346 irreducible k-points): 7 s on 4 vCPUs (AMD EPYC).", "Together these used 11 vCPU-hours."]}}